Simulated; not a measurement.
{"formula": "Ba4CePu3O12", "space_group": "Cm", "property": "magnetic ground state among collinear orders", "method": {"name": "r²SCAN+U (U = 1 eV on Ce and 1 eV on Pu)", "program": "dft", "known_error": "Our tests don't give its error for the magnetic order of a compound of Np or Pu, and it can choose the wrong order, or give one to a crystal that really has none."}, "notes": ["The moments are spins alone, and a site's is that within a sphere whose radius is about 0.4 of its atom's shortest bond.", "A label such as Pu2 counts that element's sites, in the structure's order.", "The values with spin–orbit coupling rest on a further run, with no atom moved and the spins started along c. All the others leave it out. A small change in an actinide's spin doesn't show that the coupling matters little.", "The crystal's structure is within 0.1 Å of space group C2/m.", "The moments on plutonium are the spins alone, without the orbital moment, which opposes the spin and is usually as large or larger. The real moments on plutonium, and their order, may be quite different, or they may vanish.", "In our tests on UO₂, CeO₂ and CeF₃, the gap in r²SCAN+U was about 1 to 3 eV too narrow (against the measured gaps in Chen and Kaltsoyannis, J. Phys. Chem. C 126, 11426, 2022; Lukens et al., Chemical Science, 2023; and Itoh et al., Journal of Luminescence, 2009).", "With spin–orbit coupling a gap in r²SCAN+U is usually too narrow, so it needn't be nearer the real one than the gap without."], "caution": "Some of these results are doubtful; see the notes after them.", "structure": {"cell": {"a": 8.78, "b": 12.476, "c": 7.617, "beta": 125.05}, "sites": [["Ba", "2a", 0, 0, 0], ["Ba", "2a", 0.4942, 0, 0.9998], ["Ba", "4b", 0.2446, 0.2501, 0.5004], ["Ce", "2a", 0.495, 0, 0.5006], ["Pu", "2a", 0.9943, 0, 0.4993], ["Pu", "4b", 0.2447, 0.2503, 0.0001], ["O", "2a", 0.2084, 0, 0.43], ["O", "2a", 0.7806, 0, 0.5698], ["O", "4b", 0.0781, 0.3727, 0.7478], ["O", "4b", 0.1581, 0.1253, 0.7491], ["O", "4b", 0.3301, 0.374, 0.2523], ["O", "4b", 0.4089, 0.1266, 0.2506], ["O", "4b", 0.4943, 0.2836, 0.9995]], "relaxed_in": "r²SCAN+U (U = 1 eV on Ce and 1 eV on Pu)", "starting_structure": "a calculated one from the Alexandria database"}, "values": {"magnetic_order": "ferromagnetic", "kind_of_order_is_decided_in_this_method": true, "net_moment_μB_per_formula_unit": 12.0, "magnetisation_T": 0.41, "site_moments_μB": {"Ce": 0.03, "Pu2": 3.55, "Pu1": 3.55, "O5": -0.04, "O4": -0.04, "O7": -0.03}, "with_spin_orbit": {"sizes_of_spin_moments_μB": {"Pu": 3.38}, "net_spin_moment_μB_per_formula_unit": 11.52}, "without_it_on_the_same_k_points": {"sizes_of_spin_moments_μB": {"Pu": 3.55}, "net_spin_moment_μB_per_formula_unit": 12.0}, "list_of_orders_from_another_structure_or_filling": [{"order": "parallel spins", "energy_meV_per_magnetic_atom": 0}, {"order": "spins opposed in 1/6 of the Pu–Pu pairs at 4.42 Å and 1/3 at 6.26 Å", "energy_meV_per_magnetic_atom": 1.2}, {"order": "spins opposed in 1/3 of the Pu–Pu pairs at 4.42 Å and half at 6.26 Å", "energy_meV_per_magnetic_atom": 2.6}, {"order": "spins opposed in 1/3 of the Pu–Pu pairs at 4.42 Å and 2/3 at 6.26 Å", "energy_meV_per_magnetic_atom": 2.6}, {"order": "spins opposed in all of the Pu–Pu pairs at 4.42 Å and none at 6.26 Å", "energy_meV_per_magnetic_atom": 8.7}]}, "ground_state": {"method": "r²SCAN+U", "program": "dft", "energy_above_hull_meV_per_atom": 17}, "notes_on_the_results": {"notes": ["By their coarse meshes of k-points, the list's energies can be several meV off.", "The runs in the list of orders had another structure, spin state or filling of the orbitals than the ground state, so their energies don't measure the coupling of its spins.", "The crystal's relaxation began in space group Im-3m with 20 atoms in the primitive cell, and didn't keep that symmetry.", "The pairs that O bridges at over 140° are Pu–O–Pu at 4.40 Å (158 to 162°).", "This is the lowest state found from eight collinear starts. The list's distances and energies, per Pu, are from rougher runs with fewer k-points, on the structure to which parallel spins first relaxed. With the two compared states relaxed and with the full k-points, the best other state (spins opposed in 1/3 of the pairs at 4.42 Å and half at 6.26 Å) lies 1.8 meV per Pu higher. The list leaves out further states, from +5.6 up.", "Parallel spins gain 165 meV per Pu by a distortion that changes the crystal's symmetry, to which an opposed order led, and the comparison allows for that. Much of that gain may come from another filling of the f orbitals, and not from the atoms' moves.", "The electrons with a U may settle in several states, and this is the lowest that a search found in this cell. The orbitals with a U have less symmetry than the starting structure, and the atoms were free to follow. An order of f orbitals can distort a crystal far more here than it really does."]}}